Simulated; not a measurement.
{"formula": "Ba3NiSb2O9", "space_group": "P-3m1", "property": "band gap and magnetic moments under pressure", "method": {"name": "r²SCAN+U (U = 2.4 eV on Ni), from cells of slightly less and more volume with the shape and atoms relaxed, at 0 K", "program": "dft", "known_error": "In our tests of r²SCAN on nine mostly stiff crystals without moments, the gap's dE/d ln V was on average 1.0 eV from the measured one and its dE/dP 7 meV per GPa, though a soft crystal's error per GPa can be many times that, and those tests say nothing of a magnet's slopes."}, "notes": ["The slopes leave out spin–orbit coupling, which can change them.", "The remaining notes are on the crystal's structure and ground state.", "In our tests on oxides of divalent Mn or Ni, the gap in r²SCAN with a U was mostly too narrow, by up to 1.8 eV.", "r²SCAN+U can choose the wrong magnetic order, or give one to a crystal that really has none."], "caution": "Some of these results are doubtful; see the notes after them.", "values": {"gap_slope_with_pressure_meV_per_GPa": null, "gap_slope_with_log_volume_eV": null, "least_direct_gap_slope_with_log_volume_eV": -5.43, "log_moment_slope_with_log_volume": -0.01, "hydrostatic_bulk_modulus_GPa": 141}, "structure": {"cell": {"a": 5.762, "c": 7.093}, "sites": [["Ba", "1a", 0, 0, 0], ["Ba", "2d", "1/3", "2/3", 0.345], ["Ni", "1b", 0, 0, 0.5], ["Sb", "2d", "1/3", "2/3", 0.8274], ["O", "3e", 0.5, 0, 0], ["O", "6i", 0.1703, 0.8297, 0.6766]], "relaxed_in": "r²SCAN+U (U = 2.4 eV on Ni)", "starting_structure": "a calculated one from the Alexandria database"}, "ground_state": {"method": "r²SCAN+U", "program": "dft", "energy_above_hull_meV_per_atom": 0, "band_gap_eV": 1.27, "band_gap_with_spin_orbit_eV": 1.27, "magnetic_order": "antiferromagnetic"}, "notes_on_the_results": {"notes": ["With 2% less and more volume (steps of 0.02 in ln V), and the shape and atoms relaxed, in the same magnetic order, the pressure changes by +2.96 and −2.69 GPa, which is a bulk modulus of 141 GPa. Each 1% of volume changes a by 0.34% and c by 0.33%.", "The r²SCAN+U gap changes by +106 meV when squeezed and by −135 meV when stretched. Those make no single slope. The squeezed side alone gives a dE/d ln V of −5.28 eV and the stretched side −6.75, and neither counts as a result.", "The least direct gap changes by +107 meV when squeezed and by −110 meV when stretched, so its dE/d ln V is −5.43 eV and its dE/dP is 38.4 meV per GPa.", "The integral of the spin density's size, which is 0.13 μB per atom, changes by +0.02% when squeezed and by −0.02% when stretched, so d ln m/d ln V is −0.01.", "The remaining notes are on the crystal's structure and ground state.", "A non-collinear magnetic order, of which none was calculated, is likely to be lower."]}, "run_times": {"this_property": ["r²SCAN+U relaxation in a fixed cell, 7 runs (30 atoms, 108 k-points, spin-polarised): from 50 s (1 step) to 90 s (5 steps) on 16 vCPUs (AMD EPYC), summing to 7.7 min.", "r²SCAN+U single point with band energies, 3 runs (30 atoms, 108 k-points, bands at 50 k-points, spin-polarised): 42 to 43 s each on 16 vCPUs (AMD EPYC), summing to 2.1 min.", "Together these used 2.6 vCPU-hours."]}}